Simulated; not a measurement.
{"formula": "Sr2Cu3Si", "space_group": "Pmm2", "property": "orbital make-up of the electronic states", "method": {"name": "r²SCAN, with Löwdin's projections of the states", "program": "our DFT code", "known_error": "In our tests on 61 crystals, our DFT code and VASP agreed within 0.05 eV on a centre and 1 point on a share nine times in ten, but another choice of orbitals often changes a share by 10 to 60% of itself, and typically moves a centre by 0.1 eV, or by 0.3 for an early metal's d and 0.7 for a metal's p."}, "notes": ["Our DFT code projects the states on free atoms' orbitals, made orthogonal by Löwdin's method, and our own script averages over energy, so counts and shares are approximate.", "A shell's centre is the mean energy of the middle 80% of its filled states, over all its element's atoms, and its marks are the means around their 10% and 90% points. Its count includes its share of the bonds, so a formally empty shell has one too.", "Energies are from the Fermi level, and states are counted down to −12 eV, or −17 for Si 3p. A shell may have gaps between its marks, so its centre is a mean and needn't be a level. Weight in a distant band can pull a mark far out, and the centre too.", "Densities of states are of both spins, and are converged to about 5%, except beside narrow peaks and in dips. Those at the Fermi level are averaged over about 0.1 eV, so beside a steep edge they take in its tail.", "The rest of the states lies in shells that aren't named, such as most elements' outer s, or in no orbital, as between the atoms. Most metals' empty p shells aren't projected on, so their neighbours' counts and shares take in part of that weight.", "The empty d shell of Sr is projected on for the shares, and not for the counts.", "The d shell of Sr is wide enough to take in part of the neighbours' states, so its weight at the Fermi level can be too high."], "structure": {"cell": {"a": 4.226, "b": 4.521, "c": 7.076}, "sites": [["Sr", "1a", 0, 0, 0], ["Sr", "1c", 0.5, 0, 0.4952], ["Cu", "1b", 0, 0.5, 0.3146], ["Cu", "1b", 0, 0.5, 0.6629], ["Cu", "1d", 0.5, 0.5, 0.8403], ["Si", "1d", 0.5, 0.5, 0.1723]], "relaxed_in": "r²SCAN", "starting_structure": "a calculated one from the Alexandria database"}, "values": {"filled_shells": {"Cu 3d": {"electrons_per_atom": 9.8, "centre_eV": -2.99, "lower_mark_eV": -3.6, "upper_mark_eV": -2.1}, "Si 3p": {"electrons_per_atom": 3.9, "centre_eV": -2.03, "lower_mark_eV": -4.3, "upper_mark_eV": -0.3}}, "states_at_the_fermi_level_per_eV_per_atom": 0.59, "mean_states_per_eV_per_atom_in_ranges_from_the_fermi_level": {"−1.5 to 0 eV": 0.5, "−0.3 to 0 eV": 0.58, "0 to 0.3 eV": 0.52, "0 to 1.5 eV": 0.53}, "shares_at_the_fermi_level_percent": {"Sr 4d": 32, "Si 3p": 30, "Cu 3d": 11, "the rest": 27}, "states_at_the_fermi_level_per_eV_per_atom_of_its_element": {"Sr 4d": 0.56, "Cu 3d": 0.13, "Si 3p": 1.07}}, "ground_state": {"method": "r²SCAN", "program": "our DFT code", "energy_above_hull_meV_per_atom": 79, "magnetic_order": "none"}, "notes_on_the_results": {"notes": ["Within 1.5 eV of the Fermi level the density of states, per eV and atom and averaged over about 0.1 eV, is highest (0.66) at +1.30 eV. Within 1.5 eV of the Fermi level it is lowest (0.38) at +0.45 eV."]}, "run_times": {"this_property": ["Our DFT code, r²SCAN single point with density of states, 2 runs (6 atoms, 360 k-points, 2,400-point k-mesh for the density of states): 21 to 41 s each on 16 vCPUs (AMD EPYC).", "Of these, the runs added for the analysis of the shells (methods run: r²SCAN) used 5.6 vCPU-minutes.", "Of these, the runs added for the analysis of the Fermi level (methods run: r²SCAN) used 11 vCPU-minutes.", "A calculation may also rest on runs that weren't added for it."]}}